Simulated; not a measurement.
{"formula": "Cs2TlRh3F12", "space_group": "R-3m", "property": "Bader charges", "method": {"name": "r²SCAN, with Bader's analysis of the density", "program": "our DFT code", "known_error": "In our tests on over 100 crystals, our DFT code's and VASP's mean charges of an element differed by 0.01 e in the median, and by about 0.3 e at most, in perchlorates, where our DFT code's match a calculation with all the electrons."}, "notes": ["Sites are numbered by element in the order of the structure's list, and are given only where an element's atoms differ by 0.05 e or more.", "A Bader charge is not an oxidation state: in a salt it's usually smaller, and in an alloy it also counts how the atoms share the space.", "Our own script averages the atoms' charges, and gives any maximum of the density on a bond between two like atoms of a non-metal or metalloid to those atoms.", "The values leave out spin–orbit coupling.", "The remaining notes are on the crystal's structure and ground state.", "In our tests on compounds of Rh, Ir, Pd, Pt or Au with oxygen or a halogen, the gap in r²SCAN was typically 30 to 50% narrower than HSE06's, which may itself be too wide."], "values": {"mean_charges_e": {"Cs": 0.95, "Tl": 0.89, "Rh": 1.69, "F": -0.65}, "charges_of_unlike_sites_e": {"F1": -0.62, "F2": -0.69}, "mean_basin_volumes_Å3": {"Cs": 37.0, "Tl": 27.9, "Rh": 12.1, "F": 14.2}}, "structure": {"cell": {"a": 7.393, "c": 19.586}, "sites": [["Cs", "6c", 0, 0, 0.3819], ["Tl", "3a", 0, 0, 0], ["Rh", "9d", 0.5, 0, 0.5], ["F", "18h", 0.1354, 0.8646, 0.1501], ["F", "18h", 0.1439, 0.8561, 0.7343]], "relaxed_in": "r²SCAN", "starting_structure": "a calculated one from the Alexandria database"}, "ground_state": {"method": "r²SCAN", "program": "our DFT code", "energy_above_hull_meV_per_atom": 0, "magnetic_order": "none"}, "run_times": {"this_property": ["Our DFT code, r²SCAN single point with Bader charges (18 atoms, 5×5×5 k-mesh): 21 s on 4 vCPUs (Intel Xeon)."]}}